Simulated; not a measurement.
{"formula": "Ti2ReHg", "space_group": "P4/mmm", "property": "orbital make-up of the electronic states", "method": {"name": "r²SCAN, with Löwdin's projections of the states", "program": "our DFT code", "known_error": "In our tests on 61 crystals, our DFT code and VASP agreed within 0.05 eV on a centre and 1 point on a share nine times in ten, but another choice of orbitals often changes a share by 10 to 60% of itself, and typically moves a centre by 0.1 eV, or by 0.3 for an early metal's d and 0.7 for a metal's p."}, "notes": ["Our DFT code projects the states on free atoms' orbitals, made orthogonal by Löwdin's method, and our own script averages over energy, so counts and shares are approximate.", "A shell's centre is the mean energy of the middle 80% of its filled states, over all its element's atoms, and its marks are the means around their 10% and 90% points. Its count includes its share of the bonds, so a formally empty shell has one too.", "Energies are from the Fermi level, and states are counted down to −12 eV, or −17 for Ti 3d and Hg 5d. A shell may have gaps between its marks, so its centre is a mean and needn't be a level. Weight in a distant band can pull a mark far out, and the centre too.", "Densities of states are of both spins, and are converged to about 5%, except beside narrow peaks and in dips. Those at the Fermi level are averaged over about 0.1 eV, so beside a steep edge they take in its tail.", "The rest of the states lies in shells that aren't named, such as most elements' outer s, or in no orbital, as between the atoms. Most metals' empty p shells aren't projected on, so their neighbours' counts and shares take in part of that weight.", "These states are calculated without spin–orbit coupling, which would split Hg 5d and Re 5d."], "structure": {"cell": {"a": 3.184, "c": 6.592}, "sites": [["Ti", "2g", 0, 0, 0.2189], ["Re", "1c", 0.5, 0.5, 0], ["Hg", "1d", 0.5, 0.5, 0.5]], "relaxed_in": "r²SCAN", "starting_structure": "a calculated one from the Alexandria database"}, "values": {"filled_shells": {"Ti 3d": {"electrons_per_atom": 2.9, "centre_eV": -1.98, "lower_mark_eV": -4.7, "upper_mark_eV": -0.3}, "Re 5d": {"electrons_per_atom": 6.1, "centre_eV": -2.52, "lower_mark_eV": -4.0, "upper_mark_eV": -1.2}, "Hg 5d": {"electrons_per_atom": 9.8, "centre_eV": -7.93, "lower_mark_eV": -8.5, "upper_mark_eV": -7.1}}, "states_at_the_fermi_level_per_eV_per_atom": 0.67, "mean_states_per_eV_per_atom_in_ranges_from_the_fermi_level": {"−1.5 to 0 eV": 0.7, "−0.3 to 0 eV": 0.77, "0 to 0.3 eV": 0.63, "0 to 1.5 eV": 0.87}, "shares_at_the_fermi_level_percent": {"Ti 3d": 78, "Re 5d": 6, "Hg 5d": 2, "the rest": 14}, "states_at_the_fermi_level_per_eV_per_atom_of_its_element": {"Ti 3d": 1.05, "Re 5d": 0.15, "Hg 5d": 0.045}}, "ground_state": {"method": "r²SCAN", "program": "our DFT code", "energy_above_hull_meV_per_atom": 0, "magnetic_order": "none"}, "notes_on_the_results": {"notes": ["Within 1.5 eV of the Fermi level the density of states, per eV and atom and averaged over about 0.1 eV, is highest (1.57) at +1.15 eV. Within 1.5 eV of the Fermi level it is lowest (0.34) at +0.50 eV."]}, "run_times": {"this_property": ["Our DFT code, r²SCAN single point with density of states (4 atoms, 726 k-points, 4,410-point k-mesh for the density of states): 26 s on 4 vCPUs (Intel Xeon)."]}}